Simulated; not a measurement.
{"material": "amorphous As₁₈Se₄₃S₃₉", "family": "selector and phase-change alloys", "design": {"base": "Se", "second": "As", "second_percent": 18, "third": "S", "third_percent": 39, "fourth": null, "fourth_percent": 0}, "nominal_atomic_percent": {"As": 18.0, "S": 39.0, "Se": 43.0}, "method": "A learned potential (a NEP) cooled 6 melts of about 100 atoms (starting temperature 1200 K) at 0.7 K/ps, under 0.3 GPa, and another, PET-MAD, annealed them. r²SCAN+rVV10 then relaxed each glass's atoms and volume at 0 K. The melts were cooled under a load, which was chosen to bring six trial glasses near their measured densities. So fast a quench leaves more disorder than a real glass has, and the composition may really crystallise or unmix. VASP then calculated the cells in r²SCAN+rVV10 at one k-point, without spin. A cell counts as relaxed if no force is over 0.15 eV/Å. A learned potential proposes how the ions follow a strain or a field, and directions in which it slides are pinned. That can leave one cell's modulus a fifth too high. The moduli are Voigt's averages, an upper bound. Neighbours are counted within 0.4 Å of the sum of their covalent radii but not across four-membered rings, and their means are over the atoms. The mean bond length averages each kind of bond's median. The formation energy is from the elements' crystals and molecules, whose runs had their own cutoff and k-meshes, with no correction. The electrons' responses are plain r²SCAN's. The spectrum is of independent electrons on a finer mesh, with the empty bands raised by HSE06's shift. Tauc's line is fitted where α is 100,000 to 400,000 per cm. The index is at 1550 nm, from that spectrum alone. The index leaves out the defects' absorption, below the Tauc gap or under 0.25 eV in r²SCAN. A nearly gapless cell's index can be a fifth from the others'.", "check_against_measurements": {"summary": "Against measurements on chalcogenide films and glasses, this method's mean error, and its root-mean-square error in a change, were: density 3% low and 4% (32 cases, and 1 with no value); Young's modulus 14% low and 20% (32 cases); index 7% high and 11% (18 cases); dielectric constant κ 4% high and 24% (8 cases, and 2 with no value); Tauc gap 22% low and 29% (27 cases). Over amorphous materials of all sorts, they were 1% high and 2% for 50 bond lengths, and 1% high and 13% for 53 coordination numbers. Between like materials the Tauc gap did no better than predicting no change. There were too few cases to judge dielectric constant κ. No formation energy or thermal conductivity was compared.", "properties": {"density": {"bar": "met", "least_change_taken_as_resolved": "10%"}, "Young's modulus": {"bar": "missed, with an error in a change of 20%, against a bar of 13% and 44% for predicting no change", "least_change_taken_as_resolved": "22%"}, "refractive index": {"bar": "missed, with an error in a change of 11%, against a bar of 3.5% and 22% for predicting no change", "least_change_taken_as_resolved": "13%"}, "mean bond length": {"bar": "missed, with an error in a change of 2.7% among films, against a bar of 2% and 22% for predicting no change", "least_change_taken_as_resolved": "4%"}, "mean coordination number": {"bar": "missed, with an error in a change of 13% (15% among films), against a bar of 10% and 69% for predicting no change", "least_change_taken_as_resolved": "17%"}}, "failed": {"Tauc gap, between like materials": "an error in a change of 29%, against a bar of 9% and 24% for predicting no change"}}, "remarks": ["Tauc's line is fitted to the cells' mean r²SCAN spectrum of independent electrons, raised by that much, where α is 100,000 to 400,000 cm⁻¹."], "density_g_per_cm3": {"mean": 3.472, "standard_error": 0.012, "cells": 6}, "youngs_modulus_gpa": {"mean": 13.064, "standard_error": 0.737, "cells": 6}, "refractive_index": {"mean": 2.497, "standard_error": 0.015, "cells": 4}, "static_dielectric_constant": {"mean": 9.723, "standard_error": 1.378, "cells": 2}, "tauc_gap_ev": {"mean": 1.748, "standard_error": 0.044, "cells": 4}, "mean_coordination": {"mean": 2.18, "standard_error": 0.005, "cells": 6}, "mean_bond_length_angstrom": {"mean": 2.288, "standard_error": 0.001, "cells": 6}, "formation_energy_ev_per_atom": {"mean": 0.044, "standard_error": 0.003, "cells": 6}, "reuss_lower_bound_on_youngs_modulus_gpa": 11.4, "neighbours": {"As": {"S": {"number": 1.657, "median_distance_angstrom": 2.281}, "Se": {"number": 1.352, "median_distance_angstrom": 2.432}}, "S": {"As": {"number": 0.765, "median_distance_angstrom": 2.281}, "S": {"number": 0.513, "median_distance_angstrom": 2.039}, "Se": {"number": 0.709, "median_distance_angstrom": 2.224}}, "Se": {"As": {"number": 0.566, "median_distance_angstrom": 2.432}, "S": {"number": 0.643, "median_distance_angstrom": 2.224}, "Se": {"number": 0.798, "median_distance_angstrom": 2.346}}}, "spectrum": {"note": "Near and below the gap it includes the defect states that so fast a quench leaves.", "photon_energy_ev": [0.7, 1.2, 1.7, 2.2, 2.7, 3.2, 3.7, 4.2, 4.7], "epsilon_2": [4.889, 1.029, 0.465, 1.075, 3.371, 5.521, 6.686, 7.294, 7.155]}, "notes_on_the_results": {"remarks": ["Cell 2 gave no response to a field. Its gap in r²SCAN is under 0.25 eV, which is too narrow for a finite field.", "Cell 3 gave no response to a field. Its gap in r²SCAN is under 0.25 eV, which is too narrow for a finite field.", "HSE06's highest filled and lowest empty levels at Γ, which may be a defect's, lie 1.49, 0.17, 0.22, 0.63 eV apart in the cells. It puts the six levels on each side of the gap 0.56 eV further apart, on average, than r²SCAN does.", "The cells' own indices are 2.459, 2.500, 2.497, 2.531, and those cells' mean density is 3.466 g/cm³."]}, "run_times": ["melt and quench on a learned NEP in LAMMPS, and an anneal on PET-MAD-S 1.6, 6 runs (100 atoms): 777 to 1,168 s each on 4 vCPUs (AMD EPYC, Intel Xeon).", "r²SCAN+rVV10 relaxation in VASP, 6 runs (100 atoms): 683 to 1,436 s each on 16 vCPUs (AMD EPYC).", "r²SCAN response to a field in VASP, 2 runs (100 atoms): 1,582 to 2,156 s each on 16 vCPUs (AMD EPYC, Intel Xeon).", "r²SCAN+rVV10 force constants in VASP, 2 runs (100 atoms): 381 to 795 s each on 16 vCPUs (AMD EPYC, Intel Xeon).", "r²SCAN+rVV10 elastic constants in VASP, 6 runs (100 atoms): 719 to 1,102 s each on 16 vCPUs (AMD EPYC, Intel Xeon).", "HSE06 levels in VASP, 4 runs (100 atoms): 162 to 1,691 s each on 16 vCPUs (AMD EPYC, Intel Xeon).", "r²SCAN optical spectrum in VASP, 4 runs (100 atoms): 502 to 792 s each on 16 vCPUs (AMD EPYC, Intel Xeon).", "r²SCAN response to a field in VASP, with no result, 2 runs: 100 to 162 s each on 16 vCPUs (AMD EPYC)."]}